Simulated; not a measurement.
{"formula": "KSnSb", "space_group": "P6_3mc", "property": "Mössbauer parameters", "of": {"nucleus": "121Sb"}, "method": {"name": "r²SCAN+rVV10", "program": "dft", "known_error": "In our tests its isomer shifts missed 16 measured ones by 0.5 mm/s on average, and its quadrupole couplings missed 83 measured ones of various elements, three of them Sb's, by 10% in the median."}, "notes": ["The parameters are for atoms at rest. Velocities are for the γ ray of 37.13 keV. The coupling is eQVzz, for the ground level's tabulated quadrupole moment Q of −543 mb (Stone, IAEA, INDC(NDS)-0833, 2021).", "The isomer shift is against InSb, from the density at the nucleus by a straight line that is fitted to the measured shifts of 16 sites. In our tests that line put InSb itself at +0.47 mm/s, and not at zero. How well it ranks similar crystals hasn't been tested.", "Spin–orbit coupling is left out, which can move the gradients at and beside Sn and Sb. In our tests it moved some heavy elements' by next to nothing, and Bi's in Bi₂Se₃ by over half.", "The remaining notes are on the crystal's structure and ground state.", "Without spin–orbit coupling, a narrow gap in r²SCAN+rVV10 of a compound of Sb, Te, Hg or Tl can be too wide as well as too narrow.", "With spin–orbit coupling a gap in r²SCAN+rVV10 is usually too narrow, so it needn't be nearer the real one than the gap without."], "structure": {"cell": {"a": 4.381, "c": 12.975}, "sites": [["K", "2b", "1/3", "2/3", 0], ["Sn", "2a", 0, 0, 0.2009], ["Sb", "2b", "1/3", "2/3", 0.3106]], "relaxed_in": "r²SCAN+rVV10", "starting_structure": "a measured one from the Crystallography Open Database"}, "values": {"sites": {"Sb": {"isomer_shift_mm_per_s": -0.2, "quadrupole_coupling_mm_per_s": 5.71, "Vzz_1e21_V_per_m2": -13.0, "asymmetry": 0, "Vzz_axis": "along c"}}}, "ground_state": {"method": "r²SCAN+rVV10", "program": "dft", "energy_above_hull_meV_per_atom": 0, "magnetic_order": "none"}, "notes_on_the_results": {"notes": ["By Löwdin's projections, Sb's valence shell holds 1.66 s and 3.67 p electrons, of which the p orbital along the axis of Vzz holds 1.39 electrons, and the two across it 1.14 each on average. These counts move charge from anions to cations, so they compare only between sites with like neighbours, and to about 0.03 electron. In our tests such counts followed large changes of a gradient, but not always those of about 10%. In a few test crystals an s electron was worth about −19 mm/s of shift, and a p electron +1."]}, "run_times": {"this_property": ["r²SCAN+rVV10 single point with electric field gradients (6 atoms, 243 k-points): 15 s on 4 vCPUs (AMD EPYC).", "r²SCAN+rVV10 single point (6 atoms, 243 k-points): 16 s on 4 vCPUs (AMD EPYC).", "Together these used 2.1 vCPU-minutes."]}}